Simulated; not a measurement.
{"formula": "La3SnO", "space_group": "Cmmm", "property": "relaxed structure and formation energy", "method": {"name": "r²SCAN+rVV10", "program": "dft", "known_error": "On compounds with a large volume per atom in our tests, it missed measured formation enthalpies by 0.06 eV per atom and volumes by 1.7% on average. Its competing phases and elements may have used any of our builds. Put on one zero, their energies agreed within 0.13 meV per atom in nine of ten, but about one magnetic run in fifty ended in another state."}, "notes": ["The values with spin–orbit coupling rest on a further run, with no atom moved. All the others leave it out.", "The hull is built from a list of measured and predicted phases of these elements, in the same method. Most of those were relaxed by a learned potential and then loosely by DFT, which in a few left the potential's cell as it was.", "The states at the Fermi level are averaged over about 0.1 eV.", "A label such as La1 counts that element's sites, in the structure's order.", "The formation energy is relative to double hcp La, grey Sn and O₂ molecules."], "values": {"formation_energy_eV_per_atom": -1.666, "energy_above_hull_meV_per_atom": 58, "cohesive_energy_eV_per_atom": 5.47, "band_gap_eV": 0.0, "states_at_fermi_level_per_eV_per_atom": 0.71, "unenhanced_sommerfeld_coefficient_mJ_per_K2_per_mol_of_atoms": 1.68, "density_g_per_cm3": 7.04, "volume_Å3_per_atom": 26.02, "magnetic_order": "none", "formation_energy_with_spin_orbit_eV_per_atom": -1.666, "band_gap_with_spin_orbit_eV": 0.0, "states_at_fermi_level_with_spin_orbit_per_eV_per_atom": 0.71, "dimensions_of_bonding": 3, "is_polar": false, "nearest_neighbours_Å": {"La–O": 2.46, "La–Sn": 3.49}, "neighbours": {"La1": "2 O at 2.60 Å (180° apart), 8 La (4 at 3.47, 2 at 3.49 and 2 at 3.81 Å) and 4 Sn at 3.50 Å", "La2": "2 O at 2.57 Å (94° apart), 8 La at 3.45 to 3.81 Å and 4 Sn at 3.61 Å", "La3": "2 O at 2.46 Å (170° apart), 8 La (4 at 3.47 and 4 at 3.67 Å) and 3 Sn (2 at 3.49 and 1 at 3.51 Å)", "Sn": "11 La at 3.49 to 3.61 Å", "O": "6 La (2 at 2.46, 2 at 2.57 and 2 at 2.60 Å) [OLa₆ octahedron, angles 84 to 95°]"}, "lowest_mixture_of_other_formulas": [{"formula": "La5Sn3O", "space_group": "I4/mcm", "share_of_atoms": 0.36, "formation_energy_eV_per_atom": -1.453, "structure_is_by_analogy": true}, {"formula": "LaO", "space_group": "Fm-3m", "share_of_atoms": 0.32, "formation_energy_eV_per_atom": -3.13, "structure_is_from": "the Materials Project"}, {"formula": "La3Sn", "space_group": "Pm-3m", "share_of_atoms": 0.32, "formation_energy_eV_per_atom": -0.581, "structure_is_from": "the Materials Project"}], "energy_above_that_mixture_meV_per_atom": 45}, "structure": {"cell": {"a": 6.972, "b": 15.233, "c": 4.901}, "sites": [["La", "4e", 0.25, 0.25, 0], ["La", "4g", 0.2475, 0, 0], ["La", "4j", 0, 0.363, 0.5], ["Sn", "4j", 0, 0.1324, 0.5], ["O", "4i", 0, 0.3771, 0]], "relaxed_in": "r²SCAN+rVV10", "before_relaxation": {"source": "a calculated one from the Alexandria database", "space_group": "Cmmm", "cell": {"a": 7.031, "b": 15.234, "c": 4.936}, "sites": [["La", "4e", 0.25, 0.25, 0], ["La", "4g", 0.2485, 0, 0], ["La", "4j", 0, 0.3642, 0.5], ["Sn", "4j", 0, 0.1323, 0.5], ["O", "4i", 0, 0.3765, 0]]}}, "notes_on_the_results": {"notes": ["DFT reaches this structure both by itself and after a learned potential has taken the relaxation's first steps. No distortion of lower symmetry was looked for, except any that an order of spins or orbitals brings, so the crystal may be unstable against one.", "The crystal lies 58 meV per atom above another structure of this formula, one from Alexandria in space group Pm-3m. That structure has a formation energy of −1.724 eV per atom and 25.6 Å³ per atom, and is listed with 5 atoms in its primitive cell. On its own mesh of k-points, that structure's gap is zero in r²SCAN+rVV10.", "No lower state came from starting with parallel or opposed spins."]}, "run_times": {"relaxation_and_ground_state": ["The learned potential PET-MAD, first guess at the structure, which DFT may not use (10 atoms): 13 s on 4 vCPUs (AMD EPYC).", "r²SCAN+rVV10 single point, 8 runs (10 atoms): from 18 s (120 k-points, light settings) to 57 s (48 k-points, spin-polarised) on 4 vCPUs, summing to 5.1 min.", "r²SCAN+rVV10 single point, 5 runs: from 11 s (10 atoms, 320 k-points) to 30 s (20 atoms, 60 k-points, spin-polarised, light settings) on 16 vCPUs (AMD EPYC), summing to 92 s.", "r²SCAN+rVV10 relaxation, 2 runs (10 atoms): 9 s (60 k-points, 4 steps) and 15 s (144 k-points, 6 steps) on 16 vCPUs (AMD EPYC).", "r²SCAN+rVV10 single point with band energies (10 atoms, 200 k-points, bands at 172 k-points): 20 s on 16 vCPUs (AMD EPYC).", "r²SCAN+rVV10 single point with density of states (10 atoms, 90 k-points, 720-point k-mesh for the density of states): 14 s on 16 vCPUs (AMD EPYC).", "r²SCAN+rVV10+SOC single point with density of states (10 atoms, 90 k-points, 720-point k-mesh for the density of states): 58 s on 16 vCPUs (AMD EPYC).", "Together these used 77 vCPU-minutes."]}}